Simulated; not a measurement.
{"formula": "CeInTe2", "space_group": "R-3m", "property": "effective masses", "method": {"name": "r²SCAN+rVV10 without spin–orbit coupling or phonons, as the bare bands' conductivity masses, averaged over each edge's carriers at 300 K", "program": "The DFT code and BoltzTraP2 26.3.1"}, "notes": ["A carrier's mass is the harmonic mean over directions.", "The distance to the next band is the least at one k-point, among the states within 0.1 eV of the edge.", "The masses are averaged over magnetic domains.", "Spin–orbit coupling on its heavy atoms can change the masses markedly.", "The moments are held in their order, which a real crystal may have lost at 300 K. Another order, even of nearly the same energy, can halve or double a heavy mass.", "The remaining notes are on the crystal's structure and ground state.", "r²SCAN leaves the 4f electron of trivalent Ce at the Fermi level, which can make an insulator a metal. A partly filled 4f shell has several states in r²SCAN, and a calculation can end in one that is up to 0.1 eV per atom above the lowest.", "Beside the open 4f shell of trivalent Ce, Eu or Yb, the gap in r²SCAN+rVV10 usually opens at the 4f levels, and was 4 to 8 times too narrow in our tests on five oxides.", "r²SCAN+rVV10 can choose the wrong magnetic order, or give one to a crystal that really has none."], "caution": "Some of these results are doubtful; see the notes after them.", "structure": {"cell": {"a": 4.544, "c": 24.043}, "sites": [["Ce", "3a", 0, 0, 0], ["In", "3b", 0, 0, 0.5], ["Te", "6c", 0, 0, 0.257]], "relaxed_in": "r²SCAN+rVV10", "starting_structure": "a calculated one from the Alexandria database"}, "values": {"electron_mass_mₑ": 13, "electron_masses_by_direction_mₑ": {"in the ab plane": 10, "along c": 29}, "electron_density_of_states_mass_mₑ": 22, "effective_density_of_conduction_states_at_300_K_per_cm3": 2.7e+21, "distance_to_the_next_conduction_band_of_its_spin_eV": 0.0, "hole_mass_mₑ": 0.34, "hole_masses_by_direction_mₑ": {"in the ab plane": 0.39, "along c": 0.28}, "hole_density_of_states_mass_mₑ": 0.34, "effective_density_of_valence_states_at_300_K_per_cm3": 5e+18, "distance_to_the_next_valence_band_of_its_spin_eV": 0.38}, "ground_state": {"method": "r²SCAN+rVV10", "program": "dft", "energy_above_hull_meV_per_atom": 57, "magnetic_order": "antiferromagnetic"}, "notes_on_the_results": {"notes": ["HSE06 puts a band edge in another valley, so the masses may differ from these.", "The conduction band may be cerium's 4f, which r²SCAN misplaces.", "The magnetic cell is twice as large as the crystal's primitive cell. That folds the bands, so the next band can be the same one, brought from another wavevector."], "on_the_method": {"known_error": "We have no test on magnets or on bands as narrow as its electrons', whose masses depend strongly on the functional, and whose real carriers often hop as small polarons."}}, "run_times": {"this_property": ["r²SCAN+rVV10 single point with band energies, 7 runs (8 atoms, 128 k-points, spin-polarised): from 29 s (bands at 55 k-points) to 2.1 min (bands at 320 k-points) on 16 vCPUs, summing to 9.7 min.", "BoltzTraP2, band interpolation and Boltzmann transport (8 atoms, 14 bands, 633 irreducible k-points): 33 s on 4 vCPUs (Intel Xeon).", "Together these used 2.6 vCPU-hours."]}}